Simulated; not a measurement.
{"formula": "BaSb2S4", "space_group": "Cmcm", "property": "relaxed structure and formation energy", "method": {"name": "r²SCAN+rVV10", "program": "dft"}, "notes": ["A learned potential took the relaxation's first steps, and DFT finished it. No distortion of lower symmetry was looked for, except any that an order of spins or orbitals brings, so the crystal may be unstable against one.", "The values with spin–orbit coupling rest on a further run, with no atom moved. All the others leave it out.", "The hull is built from a list of measured and predicted phases of these elements, in the same method. Most of those were relaxed by a learned potential and then loosely by DFT, which in a few left the potential's cell as it was.", "A label such as S1 counts that element's sites, in the structure's order.", "The formation energy is relative to bcc Ba, rhombohedral Sb and orthorhombic S₈.", "With spin–orbit coupling a gap in r²SCAN+rVV10 is usually too narrow, so it needn't be nearer the real one than the gap without."], "caution": "Some of these results are doubtful; see the notes after them.", "values": {"formation_energy_eV_per_atom": -0.914, "energy_above_hull_meV_per_atom": 102, "cohesive_energy_eV_per_atom": 3.79, "band_gap_eV": 0.39, "gap_is_direct": true, "least_direct_gap_eV": 0.39, "density_g_per_cm3": 4.7, "volume_Å3_per_atom": 25.68, "magnetic_order": "none", "formation_energy_with_spin_orbit_eV_per_atom": -0.905, "band_gap_with_spin_orbit_eV": 0.29, "least_direct_gap_with_spin_orbit_eV": 0.29, "dimensions_of_bonding": 3, "is_polar": false, "nearest_neighbours_Å": {"Sb–S": 2.62, "Ba–S": 3.07}, "neighbours": {"Ba": "8 S (2 at 3.07, 4 at 3.21 and 2 at 3.68 Å) [1 more S at 4.25 Å]", "Sb": "6 S at 2.62 to 2.83 Å [SbS₆ octahedron, angles 84 to 96°]", "S1": "4 Sb at 2.83 Å and 2 Ba at 3.68 Å", "S2": "2 Sb at 2.62 Å (141° apart) and 2 Ba at 3.07 Å", "S3": "3 Sb (2 at 2.72 and 1 at 2.78 Å) and 2 Ba at 3.21 Å"}, "shortest_distances_of_other_pairs_Å": {"Sb–Sb": 3.98}, "lowest_mixture_of_other_formulas": [{"formula": "Ba8Sb6S17", "space_group": "P2/c", "share_of_atoms": 0.554, "formation_energy_eV_per_atom": -1.506, "structure_is_from": "the Materials Project"}, {"formula": "Sb2S3", "space_group": "Pnma", "share_of_atoms": 0.446, "formation_energy_eV_per_atom": -0.319, "structure_is_from": "the Materials Project"}], "energy_above_that_mixture_meV_per_atom": 63}, "measured": ["Measured on BaSb2S4 (P21/c): volume 26.58 Å³/atom (diffraction)."], "structure": {"cell": {"a": 4.035, "b": 13.116, "c": 13.584}, "sites": [["Ba", "4c", 0, 0.109, 0.25], ["Sb", "8f", 0, 0.3658, 0.0682], ["S", "4a", 0, 0, 0], ["S", "4c", 0, 0.4329, 0.25], ["S", "8f", 0, 0.2658, 0.612]], "relaxed_in": "r²SCAN+rVV10", "before_relaxation": {"source": "a calculated one from the Alexandria database", "space_group": "Cmcm", "cell": {"a": 4.076, "b": 13.257, "c": 13.746}, "sites": [["Ba", "4c", 0, 0.109, 0.25], ["Sb", "8f", 0, 0.3662, 0.0681], ["S", "4a", 0, 0, 0], ["S", "4c", 0, 0.4339, 0.25], ["S", "8f", 0, 0.2653, 0.6106]]}}, "notes_on_the_results": {"notes": ["With a gap as narrow as this crystal's, r²SCAN+rVV10 can put the wrong valley lowest, as it does in Ge.", "Through its 8 S, Ba shares faces with 2 Ba, edges with 10 Sb, and corners with 2 Ba and 4 Sb. Through its 6 S, Sb shares edges with 5 Ba and 5 Sb, and corners with 2 Ba and 3 Sb (Sb–S–Sb 141 to 180°).", "The crystal lies 102 meV per atom above another structure of this formula, a measured one (COD 1536099) in space group P2_1/c. That structure has a formation energy of −1.015 eV per atom and 26.5 Å³ per atom, and is listed with 56 atoms in its primitive cell. On its own mesh of k-points, that structure's gap is 1.7 eV in r²SCAN+rVV10.", "No moments survive from a start with parallel spins.", "The band gap is direct, at the zone-boundary point k = (0, 1, 0). Here k is in the reciprocal axes of the conventional cell.", "Spin–orbit coupling changes the gap by at most a third, and on average narrows the direct gaps by under a third of the least one, so the bands are taken not to be inverted by it.", "In r²SCAN+rVV10, a gap as narrow as this crystal's is often half the real one, or less."], "on_the_method": {"known_error": "On compounds with a large volume per atom in our tests, it missed measured formation enthalpies by 0.06 eV per atom and volumes by 1.7% on average. Its competing phases and elements may have used any of our builds. Put on one zero, their energies agreed within 0.13 meV per atom in nine of ten, but about one magnetic run in fifty ended in another state."}}, "run_times": {"relaxation_and_ground_state": ["The learned potential PET-MAD, first guess at the structure, which DFT may not use (14 atoms): 17 s on 4 vCPUs (AMD EPYC).", "r²SCAN+rVV10 single point, 5 runs (14 atoms): from 8 s (40 k-points, light settings) to 24 s (40 k-points, spin-polarised, light settings) on 4 vCPUs (Intel Xeon), summing to 86 s.", "r²SCAN+rVV10 relaxation (14 atoms, 80 k-points, 6 steps): 20 s on 16 vCPUs (Intel Xeon).", "r²SCAN+rVV10 single point with band energies (14 atoms, 80 k-points, bands at 86 k-points): 9 s on 16 vCPUs (AMD EPYC).", "r²SCAN+rVV10 single point with band energies (14 atoms, 80 k-points, bands at 11 k-points): 20 s on 4 vCPUs (Intel Xeon).", "r²SCAN+rVV10+SOC single point with band energies, 2 runs (14 atoms, 40 k-points): 17 s (bands at 10 k-points) and 20 s (with a search for the band edges over many further k-points) on 16 vCPUs (Intel Xeon).", "Together these used 26 vCPU-minutes."]}}